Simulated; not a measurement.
{"formula": "Pt12CuIn3", "space_group": "P4/mmm", "property": "electric field gradients and quadrupole couplings", "method": {"name": "r²SCAN", "program": "dft", "known_error": "These runs use's own PAW data, which differ from the ground state's."}, "notes": ["The gradients are for atoms at rest. Vzz is the tensor's principal value of largest size. A coupling is the size of eQVzz/h, for the isotope's tabulated quadrupole moment Q (Stone, IAEA, INDC(NDS)-0833, 2021). A site's number counts its element's sites in the structure's order.", "Spin–orbit coupling is left out, which can move the gradients at and beside Pt and In. In our tests it moved some heavy elements' by next to nothing, and Bi's in Bi₂Se₃ by over half.", "At Cu, In1 and In2, a coarser mesh of k-points may change the gradient by up to a quarter, or by 0.04 × 10²¹ V/m² where it is small."], "caution": "Some of these results are doubtful; see the notes after them.", "structure": {"cell": {"a": 3.988, "c": 15.845}, "sites": [["Pt", "1a", 0, 0, 0], ["Pt", "1b", 0, 0, 0.5], ["Pt", "2g", 0, 0, 0.245], ["Pt", "4i", 0, 0.5, 0.117], ["Pt", "4i", 0, 0.5, 0.3722], ["Cu", "1c", 0.5, 0.5, 0], ["In", "1d", 0.5, 0.5, 0.5], ["In", "2h", 0.5, 0.5, 0.2443]], "relaxed_in": "r²SCAN", "starting_structure": "a calculated one from the Alexandria database"}, "values": {"sites": {"Pt1": {"Vzz_1e21_V_per_m2": -4.54, "asymmetry": 0.0, "Vzz_axis": "along c"}, "Pt2": {"Vzz_1e21_V_per_m2": -9.75, "asymmetry": 0.0, "Vzz_axis": "along c"}, "Pt3": {"Vzz_1e21_V_per_m2": -9.89, "asymmetry": 0.0, "Vzz_axis": "along c"}, "Pt4": {"Vzz_1e21_V_per_m2": -7.03, "asymmetry": 0.15, "Vzz_axis": "at right angles to c"}, "Pt5": {"Vzz_1e21_V_per_m2": -10.4, "asymmetry": 0.13, "Vzz_axis": "at right angles to c"}, "Cu": {"Vzz_1e21_V_per_m2": 0.36, "asymmetry": 0.0, "isotope": "63Cu", "quadrupole_coupling_size_MHz": 1.93, "highest_NQR_line_MHz": 0.966}, "In1": {"Vzz_1e21_V_per_m2": 0.24, "asymmetry": 0.0, "isotope": "115In", "quadrupole_coupling_size_MHz": 4.51, "highest_NQR_line_MHz": 0.752}, "In2": {"Vzz_1e21_V_per_m2": 0.05, "asymmetry": 0.0, "isotope": "115In", "quadrupole_coupling_size_MHz": 0.868, "highest_NQR_line_MHz": 0.145}}}, "ground_state": {"method": "r²SCAN", "program": "dft", "energy_above_hull_meV_per_atom": 18, "magnetic_order": "none"}, "notes_on_the_results": {"notes": ["At Pt1, a coarser mesh of k-points changes the gradient by 9%.", "By Löwdin's projections in the DFT code, Pt2's d orbitals hold 9.02 electrons, and dxy + dx²−y² − (dxz + dyz)/2 − dz² is +0.06, with z along the axis of Vzz; Pt3's d orbitals hold 9.03 electrons, and dxy + dx²−y² − (dxz + dyz)/2 − dz² is +0.06, with z along the axis of Vzz; Pt5's d orbitals hold 9.02 electrons, and dxy + dx²−y² − (dxz + dyz)/2 − dz² is +0.06, with z along the axis of Vzz. These counts move charge from anions to cations, so they compare only between sites with like neighbours, and to about 0.03 electron. A positive imbalance makes Vzz more positive, but uneven p orbitals, which aren't counted, often outweigh it.", "The gradient at Pt1, Pt2, Pt3, Pt4 and Pt5 is what is left of large parts that cancel.", "We haven't compared a gradient at Pt1, Pt2, Pt3, Pt4 and Pt5 with measurement, so the known error doesn't cover it."]}, "run_times": {"this_property": ["r²SCAN single point with electric field gradients (16 atoms, 726 k-points): 63 s on 4 vCPUs (Intel Xeon).", "r²SCAN single point with electric field gradients on a coarser k-mesh as a check (16 atoms, 392 k-points): 2.0 min on 4 vCPUs (Intel Xeon).", "r²SCAN single point (16 atoms, 864 k-points): 39 s on 16 vCPUs (Intel Xeon).", "Together these used 23 vCPU-minutes."]}}